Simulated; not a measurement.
{"formula": "Tl5GaCl6", "space_group": "C2/m", "property": "Bader charges", "method": {"name": "r²SCAN+rVV10, with Bader's analysis of the density", "program": "our DFT code", "known_error": "In our tests on over 100 crystals, our DFT code's and VASP's mean charges of an element differed by 0.01 e in the median, and by about 0.3 e at most, in perchlorates, where our DFT code's match a calculation with all the electrons."}, "notes": ["A Bader charge is not an oxidation state: in a salt it's usually smaller, and in an alloy it also counts how the atoms share the space.", "Our own script averages the atoms' charges, and gives any maximum of the density on a bond between two like atoms of a non-metal or metalloid to those atoms.", "The values leave out spin–orbit coupling.", "The remaining notes are on the crystal's structure and ground state.", "Without spin–orbit coupling, the gap in r²SCAN+rVV10 of a halide of Tl or Pb is typically about 10% too narrow.", "With spin–orbit coupling a gap in r²SCAN+rVV10 is usually too narrow, so it needn't be nearer the real one than the gap without."], "values": {"mean_charges_e": {"Tl": 0.73, "Ga": 0.74, "Cl": -0.73}, "mean_basin_volumes_Å3": {"Tl": 31.8, "Ga": 24.2, "Cl": 31.8}}, "structure": {"cell": {"a": 7.75, "b": 13.249, "c": 7.719, "beta": 109.13}, "sites": [["Tl", "2a", 0, 0, 0], ["Tl", "4g", 0, 0.3278, 0], ["Tl", "4h", 0, 0.1638, 0.5], ["Ga", "2d", 0, 0.5, 0.5], ["Cl", "4i", 0.2671, 0, 0.7561], ["Cl", "8j", 0.2368, 0.3403, 0.7374]], "relaxed_in": "r²SCAN+rVV10", "starting_structure": "a calculated one from the Alexandria database"}, "ground_state": {"method": "r²SCAN+rVV10", "program": "our DFT code", "energy_above_hull_meV_per_atom": 85, "magnetic_order": "none"}, "run_times": {"this_property": ["Our DFT code, r²SCAN+rVV10 single point with Bader charges (12 atoms, 96 k-points): 14 s on 16 vCPUs (Intel Xeon)."]}}